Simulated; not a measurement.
{"formula": "Na2UCl6", "space_group": "P4_2/mnm", "property": "magnetic ordering temperature, exchange couplings and magnons", "method": {"name": "r²SCAN+U (U = 1 eV on uranium) fit to collinear orders' energies, with a classical Monte Carlo", "program": "The DFT code and UppASD 6.0.2", "known_error": "Our tests had too few crystals with such spins to give its error."}, "notes": ["These values belong to the calculated collinear order, which may well not be the real one, and another order would have others.", "The couplings are from the energies of collinear orders, with the relaxed crystal held. 10 runs were made, in cells of up to 36 atoms. The k-meshes have 8 to 16 points. The order's distortion, which is averaged out of the structure, is left out of these runs too. It lowers the calculated order, so the model can understate that order's stability and its ordering temperature.", "The remaining notes are on the crystal's structure and ground state.", "The ground state's moments on uranium are the spins alone, without the orbital moments that spin–orbit coupling brings. The real moments on uranium, and their order, may be quite different, or they may vanish.", "In our tests on UO₂, CeO₂ and CeF₃, the gap in r²SCAN+U was about 1 to 3 eV too narrow (against the measured gaps in Chen and Kaltsoyannis, J. Phys. Chem. C 126, 11426, 2022; Lukens et al., Chemical Science, 2023; and Itoh et al., Journal of Luminescence, 2009).", "r²SCAN+U can choose the wrong magnetic order, or give one to a crystal that really has none."], "caution": "The crystal's structure or ground state is in some doubt; see the notes after the results.", "values": {"curie_temperature_K": null}, "structure": {"cell": {"a": 6.48, "c": 12.299}, "sites": [["Na", "4e", 0, 0, 0.335], ["U", "2a", 0, 0, 0], ["Cl", "4f", 0.2892, 0.2892, 0], ["Cl", "8j", 0.3047, 0.3047, 0.3425]], "relaxed_in": "r²SCAN+U (U = 1 eV on uranium)", "starting_structure": "a calculated one from the Open Quantum Materials Database"}, "ground_state": {"method": "r²SCAN+U", "program": "dft", "energy_above_hull_meV_per_atom": 0, "magnetic_order": "ferromagnetic", "kind_of_order_is_decided_in_this_method": false}, "notes_on_the_results": {"notes": ["Because of the f moments of U, none of the figures below is given as a value.", "They are fitted to E = −Σ J e·e over pairs of unit vectors, so a positive J favours parallel spins. There are 3 couplings, out to 9.2 Å, which take in those of longer bonds. The fit has no separate term for one bond within that reach, at 9.16 Å, so its coupling is either missing or taken in by others. The fit misses the energies by 0.00 meV per spin, where those energies span 0.05 meV per spin. The spins are U 2.0 μB, by the orders' net moments. Spin–orbit coupling is left out, and the functional describes the f moments of U badly, so what follows may be far from the truth.", "No coupling reaches 0.01 meV, so its spins are as good as free, and there are no values.", "The remaining notes are on the crystal's structure and ground state.", "The magnetic order is undecided, since the lowest states are too close to rank with confidence.", "An order of the f orbitals shifts atoms by up to 0.03 Å, which is averaged out in the structure that is given."]}, "run_times": {"this_property": ["r²SCAN+U single point, 7 runs (spin-polarised): from 51 s (18 atoms, 16 k-points) to 3.2 min (36 atoms, 8 k-points) on 4 vCPUs (AMD EPYC), summing to 16 min.", "r²SCAN+U single point, 3 runs (36 atoms, spin-polarised): from 39 s (16 k-points) to 95 s (8 k-points) on 16 vCPUs, summing to 3.4 min.", "Together these used 2.0 vCPU-hours."]}}